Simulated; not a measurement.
{"material": "amorphous SiO₂/largely crystalline HfO₂ with an oxide layer of Hg", "family": "dipole layers between amorphous silica and largely crystalline hafnia", "design": {"dopant": "Hg", "codopant": null, "share": 50}, "added_cations_1e14_per_cm2": {"Hg": 7.26}, "method": "Learned potentials made this structure. NEP89 quenched the two films, and PET-MAD relaxed them, and then, with every mass set to 25 u, melted the middle of the stack at 5000 K, held it at 3200 K for 4.5 ps, cooled it to 1400 K in 9 ps and then to 100 K, and relaxed it. r²SCAN at 500 eV (PAW, Γ point, dipole correction) then relaxed it for up to 12 steps, towards 0.12 eV/Å. Atoms tagged 0 stayed where the potentials put them, and those tagged 2 moved as one body. The undoped stacks' and crystalline oxides' values were calculated beforehand in the DFT code, with the same PAW files. A threshold shift is the vacuum step of a blank, which is the same stack with a layer of HfO₂, less this stack's.", "check_against_measurements": "This method missed its check: for six elements, differences between mean shifts were 0.32 V off, where 0.25 was allowed and predicting no change gives 0.44. That supports a large change's direction, and not its size. The other quantities are unchecked. No measured shift was compared for Hg.", "limits": "There is no silicon channel, gate metal or fixed charge, and the layer was put at the interface by hand. The potentials have no explicit long-range electrostatics. PET-MAD's energies favour large dipoles more than r²SCAN's do, so it probably exaggerates differences between layers. The slab's free faces can set its gap. The melt's height is fixed by an assumed volume for each oxide, which the added thickness mostly repeats.", "note": "This is one small glass. Its step scatters from glass to glass by 0.6 to 1.2 V, depending on the layer, so only the mean of many is a prediction. A state's shares are as the DFT code divides it among the atoms, and another division would give other shares.", "zero_of_the_shifts": "The blank only adds HfO₂ to HfO₂, which should shift nothing, yet its vacuum step lies 0.26 ± 0.05 V from that of the stack with no layer, for an unknown cause. So the zero of these shifts is unsure by about that much, and those from the blank were mostly more negative than the measured ones.", "r2SCAN": {"vacuum_step_hafnia_less_silica_eV": 0.22, "slab_gap_eV": 1.653, "highest_filled_state_shares": {"Si": 0.0, "O": 0.95, "Hf": 0.05, "Hg": 0.0}, "lowest_empty_state_shares": {"Si": 0.02, "O": 0.51, "Hf": 0.01, "Hg": 0.45}, "threshold_shift_V": -2.241, "largest_force_left_eV_per_angstrom": 0.206, "dopants": {"Hg": {"effective_coordination_number": 2.72, "oxygen_bond_angstrom": 2.118, "share_of_its_oxygens_on_Si": 0.47, "share_of_its_oxygens_on_Hf": 0.58}}, "Si_O_Si_bridges": 41, "oxygens_on_one_Si": 14, "O_O_bonds": 0}, "structure_from_the_learned_potentials": {"cell_angstrom": [10.5, 10.5, 29.0], "elements": "Si O O Si O O Si O O O O O O O O O O O Si Si O Si O O O O Si Si O O Si O O Si Si O Si O Si Si O O O O Si Si O O O O O O O Si Si O O O Si Si Si O O Si O O O Si O O O Si O Hf Hf O Hf O O O Hf O O Hf O O O O O O Hf Hf Hf O O O O Hf O Hf Hf O O Hf Hf O O Hf O Hf Hf O Hf O Hf O Hf O O O O O Hf O O Hf O O O Hf O O O O O O O O O O O Hf O Hf O O Hg Hg Hg Hg Hg O O Hg Hg O Hg O O O", "tags": "1101100101110010011011110110010001000101000001111001001000110110100010101112221221122122211212112222111212211222211211112211221211212112212211121111111111111111", "positions_angstrom": [[0.774, 2.393, 16.414], [3.116, 6.593, 9.796], [6.627, 9.704, 5.364], [9.606, 2.059, 13.742], [8.609, 5.936, 12.044], [6.718, 4.893, 7.558], [4.509, 2.993, 8.271], [5.869, 2.955, 9.138], [7.6, 8.615, 7.656], [1.749, 2.354, 10.739], [9.203, 3.563, 13.3], [6.578, 9.59, 9.986], [5.556, 5.339, 5.22], [1.045, 4.351, 5.881], [4.041, 9.837, 9.871], [8.348, 3.036, 8.221], [1.243, 9.675, 5.495], [7.602, 4.592, 10.15], [1.648, 6.409, 10.547], [0.204, 8.68, 6.271], [5.127, 9.097, 12.241], [4.681, 2.729, 15.059], [6.197, 3.285, 15.317], [0.753, 7.717, 10.181], [4.457, 6.346, 7.34], [8.198, 1.267, 14.188], [5.307, 10.0, 10.899], [7.862, 9.688, 6.44], [9.864, 2.401, 6.184], [0.954, 4.961, 10.226], [4.021, 10.445, 8.38], [7.293, 3.114, 5.773], [2.915, 6.08, 5.247], [0.804, 3.382, 9.815], [3.371, 5.82, 8.403], [4.822, 3.277, 6.691], [7.117, 3.914, 8.801], [9.066, 9.143, 9.814], [1.555, 5.878, 6.137], [8.829, 5.172, 13.484], [3.652, 4.265, 8.82], [3.831, 10.454, 5.26], [1.917, 5.953, 7.718], [3.85, 1.557, 8.47], [6.113, 4.17, 6.219], [0.417, 1.378, 10.998], [5.433, 1.045, 11.359], [2.098, 6.485, 12.125], [2.007, 1.364, 16.569], [1.891, 1.73, 6.113], [5.171, 9.845, 7.399], [9.958, 2.518, 10.274], [8.015, 0.734, 6.929], [0.844, 2.901, 6.617], [7.377, 5.959, 10.976], [9.223, 9.119, 5.763], [2.683, 10.059, 7.545], [0.941, 3.118, 8.231], [0.134, 9.069, 9.494], [7.641, 8.613, 9.287], [2.395, 0.167, 6.058], [5.886, 6.002, 11.623], [4.352, 2.846, 13.454], [8.362, 2.306, 6.75], [0.669, 10.432, 10.261], [4.749, 7.971, 5.341], [0.517, 7.113, 5.879], [4.431, 6.442, 5.726], [7.457, 7.131, 9.877], [0.293, 8.938, 7.878], [10.361, 1.26, 12.53], [5.069, 9.499, 5.8], [10.38, 2.343, 17.799], [6.165, 2.282, 19.561], [8.875, 3.997, 18.595], [3.727, 9.107, 21.96], [4.844, 7.358, 22.249], [6.21, 0.355, 23.721], [5.31, 7.31, 20.144], [3.726, 5.612, 21.961], [4.842, 0.357, 22.246], [4.542, 1.09, 15.352], [3.728, 3.63, 15.98], [7.508, 9.101, 23.35], [3.727, 2.109, 21.959], [7.703, 8.868, 18.746], [8.978, 5.604, 21.961], [6.254, 2.101, 21.763], [8.652, 0.351, 23.772], [2.271, 0.337, 19.084], [0.209, 5.682, 16.294], [2.259, 9.105, 23.354], [9.105, 7.522, 18.347], [3.403, 3.859, 23.773], [10.215, 7.608, 20.096], [4.847, 3.783, 20.12], [8.652, 3.85, 23.77], [4.842, 3.86, 22.247], [8.657, 7.353, 23.778], [7.504, 2.1, 23.347], [3.534, 0.286, 17.518], [5.312, 6.556, 16.344], [4.758, 9.192, 18.037], [2.257, 2.108, 23.349], [3.63, 7.423, 17.209], [0.961, 3.858, 23.723], [8.979, 9.101, 21.96], [1.058, 9.169, 19.634], [1.962, 6.635, 16.327], [10.096, 7.353, 22.252], [10.092, 3.852, 22.247], [1.008, 9.096, 21.77], [7.507, 5.602, 23.35], [10.177, 3.584, 20.122], [6.014, 9.09, 19.585], [3.408, 7.36, 23.78], [0.901, 2.027, 19.61], [5.943, 4.163, 17.858], [5.44, 0.434, 20.147], [7.764, 2.044, 18.311], [6.255, 9.099, 21.766], [6.215, 7.353, 23.723], [3.86, 3.79, 17.939], [2.43, 7.891, 18.919], [6.211, 3.856, 23.721], [2.256, 5.608, 23.353], [10.383, 0.351, 20.189], [1.004, 2.101, 21.765], [8.677, 4.385, 16.576], [6.764, 5.144, 16.2], [6.255, 5.603, 21.765], [7.636, 6.012, 18.452], [1.005, 5.602, 21.767], [9.416, 7.26, 16.398], [7.423, 3.924, 20.005], [3.403, 0.359, 23.771], [8.976, 2.1, 21.957], [10.213, 5.775, 14.135], [0.965, 7.352, 23.728], [0.961, 0.357, 23.722], [10.304, 5.575, 18.29], [5.996, 5.458, 19.56], [1.142, 9.583, 13.978], [10.093, 0.352, 22.248], [2.275, 3.376, 19.05], [7.502, 5.44, 14.322], [7.766, 1.679, 16.313], [1.764, 5.764, 19.623], [0.61, 7.601, 13.729], [3.742, 7.68, 12.228], [6.717, 1.222, 12.832], [10.411, 1.826, 15.117], [3.961, 5.73, 18.511], [5.13, 4.414, 12.548], [0.582, 9.412, 16.071], [1.093, 3.905, 16.083], [3.032, 0.029, 14.294], [4.697, 1.876, 18.089], [3.02, 9.212, 16.289], [10.422, 9.173, 17.971]]}, "structure_after_r2SCAN": {"cell_angstrom": [10.5, 10.5, 29.0], "elements": "Si O O Si O O Si O O O O O O O O O O O Si Si O Si O O O O Si Si O O Si O O Si Si O Si O Si Si O O O O Si Si O O O O O O O Si Si O O O Si Si Si O O Si O O O Si O O O Si O Hf Hf O Hf O O O Hf O O Hf O O O O O O Hf Hf Hf O O O O Hf O Hf Hf O O Hf Hf O O Hf O Hf Hf O Hf O Hf O Hf O O O O O Hf O O Hf O O O Hf O O O O O O O O O O O Hf O Hf O O Hg Hg Hg Hg Hg O O Hg Hg O Hg O O O", "tags": "1101100101110010011011110110010001000101000001111001001000110110100010101112221221122122211212112222111212211222211211112211221211212112212211121111111111111111", "positions_angstrom": [[1.189, 2.279, 16.336], [3.115, 6.626, 9.771], [6.627, 9.704, 5.364], [9.892, 1.977, 13.751], [9.002, 5.769, 11.947], [6.718, 4.893, 7.558], [4.509, 2.993, 8.271], [5.875, 2.946, 9.112], [7.6, 8.615, 7.656], [1.845, 2.372, 10.679], [9.548, 3.494, 13.31], [6.519, 9.11, 10.085], [5.556, 5.339, 5.22], [1.045, 4.351, 5.881], [4.095, 9.856, 9.87], [8.348, 3.036, 8.221], [1.243, 9.675, 5.495], [7.571, 4.542, 10.183], [1.646, 6.418, 10.53], [0.204, 8.68, 6.271], [4.998, 9.181, 12.319], [5.155, 2.75, 14.944], [6.655, 3.302, 15.262], [0.729, 7.723, 10.174], [4.457, 6.346, 7.34], [8.464, 1.216, 14.149], [5.372, 9.898, 10.902], [7.862, 9.688, 6.44], [9.864, 2.401, 6.184], [0.965, 4.97, 10.18], [4.021, 10.445, 8.38], [7.293, 3.114, 5.773], [2.915, 6.08, 5.247], [0.843, 3.386, 9.815], [3.371, 5.82, 8.403], [4.822, 3.277, 6.691], [7.117, 3.914, 8.801], [9.082, 9.343, 9.766], [1.555, 5.878, 6.137], [9.201, 5.104, 13.446], [3.652, 4.265, 8.82], [3.831, 10.454, 5.26], [1.917, 5.953, 7.718], [3.85, 1.557, 8.47], [6.113, 4.17, 6.219], [0.553, 1.362, 10.975], [5.775, 0.921, 11.226], [2.127, 6.434, 12.084], [2.432, 1.243, 16.445], [1.891, 1.73, 6.113], [5.171, 9.845, 7.399], [10.032, 2.485, 10.3], [8.015, 0.734, 6.929], [0.844, 2.901, 6.617], [7.731, 5.962, 10.95], [9.223, 9.119, 5.763], [2.683, 10.059, 7.545], [0.941, 3.118, 8.231], [0.157, 9.102, 9.493], [7.768, 8.524, 9.276], [2.395, 0.167, 6.058], [6.326, 6.313, 11.684], [4.875, 3.003, 13.337], [8.362, 2.306, 6.75], [0.798, 10.432, 10.211], [4.749, 7.971, 5.341], [0.517, 7.113, 5.879], [4.431, 6.442, 5.726], [8.029, 7.0, 9.744], [0.293, 8.938, 7.878], [10.588, 1.172, 12.508], [5.069, 9.499, 5.8], [10.842, 2.239, 17.745], [6.629, 2.18, 19.514], [9.367, 3.868, 18.531], [4.211, 9.009, 21.897], [5.328, 7.26, 22.186], [6.693, 0.258, 23.658], [5.773, 7.206, 20.069], [4.209, 5.514, 21.898], [5.326, 0.259, 22.184], [5.049, 1.096, 15.103], [4.15, 3.551, 15.897], [7.992, 9.003, 23.287], [4.211, 2.011, 21.896], [8.149, 8.748, 18.713], [9.461, 5.506, 21.898], [6.737, 2.003, 21.7], [9.136, 0.253, 23.709], [2.715, 0.234, 19.011], [0.669, 5.572, 16.234], [2.743, 9.008, 23.291], [9.554, 7.42, 18.284], [3.887, 3.761, 23.71], [10.667, 7.501, 20.024], [5.322, 3.689, 20.036], [9.136, 3.752, 23.708], [5.326, 3.762, 22.184], [9.141, 7.255, 23.715], [7.988, 2.003, 23.284], [3.992, 0.199, 17.489], [5.78, 6.52, 16.345], [5.189, 9.112, 17.988], [2.74, 2.01, 23.286], [4.062, 7.353, 17.153], [1.444, 3.76, 23.66], [9.462, 9.003, 21.897], [1.503, 9.07, 19.59], [2.399, 6.566, 16.231], [10.58, 7.255, 22.189], [10.576, 3.755, 22.185], [1.491, 8.998, 21.707], [7.991, 5.504, 23.287], [10.661, 3.492, 20.054], [6.458, 8.992, 19.534], [3.892, 7.262, 23.717], [1.376, 1.926, 19.564], [6.382, 4.109, 17.779], [5.885, 0.34, 20.076], [8.215, 1.945, 18.266], [6.739, 9.001, 21.703], [6.699, 7.255, 23.66], [4.326, 3.694, 17.854], [2.884, 7.84, 18.833], [6.694, 3.758, 23.658], [2.74, 5.51, 23.29], [10.845, 0.25, 20.117], [1.487, 2.003, 21.702], [9.156, 4.26, 16.508], [7.265, 5.158, 16.22], [6.738, 5.505, 21.702], [8.078, 5.91, 18.316], [1.489, 5.504, 21.704], [9.818, 7.117, 16.326], [7.902, 3.845, 19.918], [3.886, 0.261, 23.708], [9.46, 2.002, 21.894], [10.587, 5.721, 14.072], [1.449, 7.254, 23.665], [1.445, 0.26, 23.659], [10.788, 5.478, 18.219], [6.473, 5.364, 19.503], [1.503, 9.557, 13.959], [10.576, 0.254, 22.185], [2.755, 3.206, 18.933], [7.883, 5.447, 14.265], [8.089, 1.658, 16.262], [2.259, 5.674, 19.588], [0.776, 7.643, 13.815], [3.708, 7.684, 12.233], [6.983, 1.164, 12.775], [10.737, 1.709, 15.09], [4.34, 5.641, 18.443], [5.594, 4.691, 12.617], [1.036, 9.409, 16.062], [1.503, 3.783, 15.953], [3.446, -0.009, 14.253], [5.181, 1.776, 17.991], [3.489, 9.164, 16.187], [10.855, 9.052, 17.92]]}, "run_times": ["melt and quench of 2 cells with the learned potential PET-MAD, 64 runs (160 atoms): 2,447 to 7,797 s each on 4 vCPUs (AMD EPYC, Intel Xeon).", "r²SCAN relaxation, 121 runs (160 atoms): 114 to 1,939 s each on 16 vCPUs (AMD EPYC, Intel Xeon).", "HSE06 single point, 3 runs (160 atoms): 553 to 1,151 s each on 16 vCPUs (AMD EPYC, Intel Xeon)."]}